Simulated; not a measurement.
{"formula": "Ni4CuSb", "space_group": "C2/m", "property": "plasma frequency and Fermi velocity", "method": {"name": "r²SCAN", "program": "The DFT code and BoltzTraP2 26.3.1", "known_error": "In our tests on 28 metals, its plasma frequencies missed the measured ones by 13% in the median and were mostly too high, most of all in the magnets Fe and FeSn, at 1.7 and 2.6 times the measured."}, "notes": ["BoltzTraP2 interpolated the bands from 2018 irreducible k-points. The sums over the Fermi surface are at 300 K, without spin–orbit coupling. The plasma frequency is Drude's, unscreened. All electrons are taken to have one mean free path λ, which isn't calculated. Correlations that make electrons heavier are left out."], "values": {"plasma_frequency_eV": 4.76, "rms_fermi_velocity_1e5_m_per_s": 4.05, "resistivity_times_mean_free_path_1e-16_ohm_m2": 9.4, "lowest_plasma_frequency_eV": 4.04, "highest_plasma_frequency_eV": 5.3, "resistivity_times_mean_free_path_along_best_axis_1e-16_ohm_m2": 7.83, "resistivity_times_mean_free_path_along_worst_axis_1e-16_ohm_m2": 12.4}, "structure": {"cell": {"a": 8.072, "b": 3.616, "c": 5.23, "beta": 108.79}, "sites": [["Ni", "4i", 0.3294, 0, 0.1554], ["Ni", "4i", 0.3346, 0, 0.6787], ["Cu", "2a", 0, 0, 0], ["Sb", "2c", 0, 0, 0.5]], "relaxed_in": "r²SCAN", "starting_structure": "a calculated one from the Alexandria database"}, "ground_state": {"method": "r²SCAN", "program": "dft", "energy_above_hull_meV_per_atom": 81, "magnetic_order": "none"}, "notes_on_the_results": {"notes": ["The plasma frequency is 5.30 eV at 3° from a, 4.85 along b and 4.04 at 3° from the normal to the ab plane, with a root mean square of 4.76. On their own k-mesh, these sums have 0.64 states per eV and atom at the Fermi level.", "The resistivity times λ is 7.83 × 10⁻¹⁶ Ω m² at 6° from a, 9.02 along b and 12.4 at 6° from the normal to the ab plane, with a harmonic mean of 9.40."]}, "run_times": {"this_property": ["r²SCAN single point with band energies (6 atoms, 648 k-points, bands at 262 k-points): 22 s on 4 vCPUs (AMD EPYC).", "r²SCAN single point with band energies, 5 runs (6 atoms, 648 k-points): from 9 s (bands at 320 k-points) to 15 s (bands at 1,009 k-points) on 16 vCPUs (AMD EPYC), summing to 58 s.", "BoltzTraP2, band interpolation and Boltzmann transport, 3 runs (6 atoms, 7 bands): from 10 s (262 irreducible k-points) to 30 s (2,018 irreducible k-points) on 4 vCPUs (AMD EPYC), summing to 54 s.", "Together these used 21 vCPU-minutes."]}}